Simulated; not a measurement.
{"formula": "MgCoAs", "space_group": "Pnma", "property": "Bader charges", "method": {"name": "r²SCAN, with Bader's analysis of the density", "program": "our DFT code", "known_error": "In our tests on over 100 crystals, our DFT code's and VASP's mean charges of an element differed by 0.01 e in the median, and by about 0.3 e at most, in perchlorates, where our DFT code's match a calculation with all the electrons."}, "notes": ["A Bader charge is not an oxidation state: in a salt it's usually smaller, and in an alloy it also counts how the atoms share the space.", "Our own script averages the atoms' charges, and gives any maximum of the density on a bond between two like atoms of a non-metal or metalloid to those atoms.", "Electrons between the atoms, as in an electride, count as an atom's unless the density has a maximum there.", "The remaining notes are on the crystal's structure and ground state.", "r²SCAN puts the magnetic metals Cr, Fe and Co too low in energy beside many of their compounds, so one that has been made can seem unstable, most of all where that element is among its competing phases.", "r²SCAN can give a metal moments that are too large, or that the real one lacks, and can choose the wrong order."], "caution": "The crystal's structure or ground state is in some doubt; see the notes after the results.", "values": {"mean_charges_e": {"Mg": 1.64, "Co": -0.29, "As": -1.35}, "mean_basin_volumes_Å3": {"Mg": 5.7, "Co": 14.6, "As": 23.7}}, "structure": {"cell": {"a": 6.461, "b": 3.953, "c": 6.887}, "sites": [["Mg", "4c", 0.0045, 0.25, 0.1832], ["Co", "4c", 0.144, 0.25, 0.5558], ["As", "4c", 0.2829, 0.25, 0.8808]], "relaxed_in": "r²SCAN", "starting_structure": "a calculated one from the Alexandria database"}, "ground_state": {"method": "r²SCAN", "program": "our DFT code", "energy_above_hull_meV_per_atom": 131, "magnetic_order": "antiferromagnetic"}, "repeats": [{"of": "Bader's analysis", "report": ["The program critic2 divided VASP's r²SCAN density of our DFT code's structure among the atoms by Bader's method.", "Bader charges, in e, as each element's mean: Mg +1.59, Co −0.27 and As −1.32."]}], "notes_on_the_results": {"notes": ["The remaining notes are on the crystal's structure and ground state.", "Another structure of this formula, one from Alexandria in space group P4/nmm, lies 26 meV per atom below the crystal."]}, "run_times": {"this_property": ["Our DFT code, r²SCAN single point with Bader charges (12 atoms, 540 k-points, spin-polarised): 79 s on 16 vCPUs (AMD EPYC)."]}}